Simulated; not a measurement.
{"formula": "KF", "space_group": "Fm-3m", "property": "the gap and the moments in a hybrid functional", "method": {"name": "a hybrid functional, starting from the crystal as relaxed in r²SCAN", "program": "dft", "settings": {"hybrid": "B3LYP"}, "run_in": "B3LYP", "as_run": ["The DFT code calculated the crystal as relaxed in r²SCAN, with no atom moved, in B3LYP, which has 20% exact exchange at every range, with parameters fitted to molecules."], "in_general": "Bands and any moments are made self-consistent in the hybrid from the ground state's magnetic order, with atoms held and without spin–orbit coupling. The less a crystal screens, the more exact exchange it needs. In our tests against 125 nonmagnetic solids' measured gaps, HSE06 was mostly nearer where PBE0 gave under 5 eV, which averaged 0.5 too wide. PBE0 was nearer above. Beyond 6.5 eV both fell short. The DFT code gives the levels and the moments, and our own scripts find the band edges among them."}, "notes": ["The DFT code calculated the crystal as relaxed in r²SCAN, with no atom moved, in B3LYP, which has 20% exact exchange at every range, with parameters fitted to molecules."], "structure": {"cell": {"a": 5.318}, "sites": [["K", "4a", 0, 0, 0], ["F", "4b", 0.5, 0.5, 0.5]], "relaxed_in": "r²SCAN", "starting_structure": "a measured one from the Crystallography Open Database"}, "values": {"band_gap_by_B3LYP_in_eV": 8.48}, "notes_on_the_results": {"notes": ["Band gap (B3LYP): 8.48 eV, direct, at Γ. r²SCAN's own gap is 6.91 eV, and direct."]}, "run_times": {"this_calculation": ["B3LYP single point with band energies (2 atoms, 5×5×5 k-mesh, bands at 4 k-points): 5 s on 16 vCPUs (Intel Xeon)."]}}